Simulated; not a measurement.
{"formula": "LaNi2Ge2", "space_group": "P4/nmm", "property": "orbital make-up of the electronic states", "method": {"name": "r²SCAN, with Löwdin's projections of the states", "program": "our DFT code", "known_error": "In our tests on 61 crystals, our DFT code and VASP agreed within 0.05 eV on a centre and 1 point on a share nine times in ten, but another choice of orbitals often changes a share by 10 to 60% of itself, and typically moves a centre by 0.1 eV, or by 0.3 for an early metal's d and 0.7 for a metal's p."}, "notes": ["Our DFT code projects the states on free atoms' orbitals, made orthogonal by Löwdin's method, and our own script averages over energy, so counts and shares are approximate.", "A shell's centre is the mean energy of the middle 80% of its filled states, over all its element's atoms, and its marks are the means around their 10% and 90% points. Its count includes its share of the bonds, so a formally empty shell has one too.", "Energies are from the Fermi level, and states are counted down to −12 eV, or −17 for La 5d, Ge 4s and Ge 4p. A shell may have gaps between its marks, so its centre is a mean and needn't be a level. Weight in a distant band can pull a mark far out, and the centre too.", "Densities of states are of both spins, and are converged to about 5%, except beside narrow peaks and in dips. Those at the Fermi level are averaged over about 0.1 eV, so beside a steep edge they take in its tail.", "The rest of the states lies in shells that aren't named, such as most elements' outer s, or in no orbital, as between the atoms. Most metals' empty p shells aren't projected on, so their neighbours' counts and shares take in part of that weight.", "The d shell of La is wide enough to take in part of the neighbours' states, so its weight in the filled states and at the Fermi level can be too high.", "The f shell of La is empty in the free atom, so its count is mixed in from other states, and its weight in the filled states and at the Fermi level depends much on the projection."], "structure": {"origin_choice": 2, "cell": {"a": 4.197, "c": 9.69}, "sites": [["La", "2c", 0.25, 0.25, 0.2492], ["Ni", "2a", 0.75, 0.25, 0], ["Ni", "2c", 0.25, 0.25, 0.6227], ["Ge", "2b", 0.75, 0.25, 0.5], ["Ge", "2c", 0.25, 0.25, 0.8762]], "relaxed_in": "r²SCAN", "starting_structure": "a calculated one from the Open Quantum Materials Database"}, "values": {"filled_shells": {"La 5d": {"electrons_per_atom": 2.3, "centre_eV": -2.83, "lower_mark_eV": -8.5, "upper_mark_eV": -0.3}, "La 4f": {"electrons_per_atom": 0.2, "centre_eV": -1.87, "lower_mark_eV": -5.2, "upper_mark_eV": -0.3}, "Ni 3d": {"electrons_per_atom": 8.9, "centre_eV": -1.97, "lower_mark_eV": -3.3, "upper_mark_eV": -0.9}, "Ge 4s": {"electrons_per_atom": 1.4, "centre_eV": -8.86, "lower_mark_eV": -10.6, "upper_mark_eV": -4.6}, "Ge 4p": {"electrons_per_atom": 3.0, "centre_eV": -3.17, "lower_mark_eV": -6.9, "upper_mark_eV": -0.7}}, "states_at_the_fermi_level_per_eV_per_atom": 0.65, "mean_states_per_eV_per_atom_in_ranges_from_the_fermi_level": {"−1.5 to 0 eV": 0.88, "−0.3 to 0 eV": 0.67, "0 to 0.3 eV": 0.54, "0 to 1.5 eV": 0.39}, "shares_at_the_fermi_level_percent": {"Ni 3d": 42, "Ge 4p": 25, "La 5d": 22, "La 4f": 3, "Ge 4s": 3, "the rest": 5}, "states_at_the_fermi_level_per_eV_per_atom_of_its_element": {"La 5d": 0.72, "La 4f": 0.086, "Ni 3d": 0.69, "Ge 4s": 0.042, "Ge 4p": 0.4}}, "ground_state": {"method": "r²SCAN", "program": "our DFT code", "energy_above_hull_meV_per_atom": 0, "magnetic_order": "none"}, "notes_on_the_results": {"notes": ["Within 1.5 eV of the Fermi level the density of states, per eV and atom and averaged over about 0.1 eV, is highest (1.84) at the lower end of that range. Within 1.5 eV of the Fermi level it is lowest (0.20) at +1.35 eV."]}, "run_times": {"this_property": ["Our DFT code, r²SCAN single point with density of states (10 atoms, 324 k-points, 1,792-point k-mesh for the density of states): 17 s on 16 vCPUs (AMD EPYC)."]}}